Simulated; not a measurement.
{"subject": "Segregation of Ru in place of Al to the coincidence interface of Al-terminated θ-CuAl2(001) with two sheets of graphene", "series": ["Guests in place of Al at the coincidence interface of Al-terminated θ-CuAl2(001) with two sheets of graphene, in which the guest changes", "Ru in place of Al at the interfaces of CuAl2 (θ phase), in which the other material or the faces that meet changes"], "method": "Plane-wave PAW r²SCAN+rVV10, at a cutoff of 450 eV, with no spin–orbit coupling, zero-point energy or entropy. The periodic cell has 170 sites and one guest for every 1.08 nm² of the interface, 8.5 Å from its images. Its size is fixed, and its second interface, whose atoms are held, is 13.3 Å away across the CuAl2. The learned potential PET-MAD proposed forms at the interface from 92 starts. r²SCAN+rVV10 relaxed 11 of those forms, mostly the likeliest to be lowest. The perfect crystal, in a cell of 96 sites, was searched likewise. Throughout, the perfect crystal included, the guest replaces one Al atom. It may prefer another sort of site, which isn't compared here. A guest beside a vacancy wasn't tried, and a large one may lie lower there. Nor was it tried on the sites of the C or inside that, where it may lie lower. Relaxations ran to 0.015 eV/Å, looser than the program's default, on 5 k-points with a Gaussian smearing of 0.25 eV. Each energy is a single point on 27 k-points, at a smearing of 0.15 eV, with a search for lower electronic states, extrapolated to no smearing. In those the program solves a few k-points and interpolates to the rest, which isn't its default, and the search's trials take a coarser mesh. The other cells' meshes are about as dense. The other methods are such single points on r²SCAN+rVV10's lowest structures, scaled to their own volume of CuAl2: rev-vdW-DF2 (390 eV, lengths × 1.0121) and RPBE+D4 (390 eV, lengths × 0.9952). Neighbours are an element's atoms up to 1.25 times as far as its nearest. A Bader charge is left out where the program warned that the basins are ill-defined. A segregation energy is a form's energy less that of the guest's lowest form in the perfect crystal, so a negative one means that the interface binds it. Whether the guest would dissolve or precipitate isn't tested.", "known_errors": "In our tests on 6 cases at interfaces, twice the area moved the lowest segregation energy by 0.04 eV on average (8% of the mean size, and at most 0.11 eV), and the change in the work of separation by 0.07 eV on average (8% of the mean size, and at most 0.18 eV). Harder searches on other potentials found a form over 0.05 eV lower, in the bulk or at the interface, in none of 20 random cases, and on the faces in 4 of 20. None of those tests had a compound wire or SiO2. ", "lab_check": "Too few measurements could be compared to pass or fail our segregation energies at interfaces. Against the only one, a loosely measured enthalpy at Al's interface with Al₂O₃, r²SCAN bound the guest too weakly, by 57% of the measured size.", "clean_interface": {"method": "r²SCAN+rVV10", "surface_cells_of_wire_and_partner": [3, 20], "angle_between_their_shortest_lattice_vectors_deg": 15.0, "wire_strain_percent": 0, "partner_principal_strains_percent": [3.5, -0.4], "wire_thickness_A": 13.3, "partner_thickness_A": 6.5, "wire_atoms_in_a_full_layer": 18, "wire_atoms_added_at_the_interface": 0, "wires_outer_layers": [{"atoms": 12, "spacing_from_the_partners_first_layer_A": 3.49}, {"atoms": 6, "spacing_from_the_partners_first_layer_A": 4.45}], "pairs_across_the_interface": {"Al-C": {"shortest_A": 3.5}, "Cu-C": {"shortest_A": 4.48}}, "work_of_separation_J_m2": 0.35, "work_of_parting_one_layer_within_the_wire_J_m2": 2.4, "found_by": "learned potentials' searches over translations and the number of the wire's formula units, with the lowest forms relaxed in r²SCAN+rVV10. The orientation and termination were chosen, and the interface was kept sharp."}, "doubts": ["Some of these results are doubtful; see the notes after them."], "in_the_perfect_crystal": [{"form": "in place of Al", "r²SCAN+rVV10": {"site_without_the_guest": {"neighbours": "4 Cu at a mean 2.55 Å and 11 Al at a mean 3.04 Å", "Voronoi_volume_A3": 15.5}, "guest_to_neighbours_A": {"Al": [2.44, 2.77, 2.78, 2.87, 2.88, 2.89, 2.9, 2.98, 3.0], "Cu": [2.71, 2.71, 2.72, 2.73]}, "guest_Voronoi_volume_A3": 14.9, "largest_move_of_the_host_A": 0.24, "guest_Bader_charge_e": -1.54}}], "at_the_interface": [{"form": "in place of Al, 4.0 Å from the plane", "such_places_per_nm2": 0.93, "r²SCAN+rVV10": {"site_without_the_guest": {"neighbours": "4 Cu at a mean 2.57 Å and 11 Al at a mean 3.00 Å", "Voronoi_volume_A3": 15.1}, "guest_off_that_site_A": 0.39, "guest_to_neighbours_A": {"Al": [2.45, 2.63, 2.69, 2.69, 2.75, 2.96, 2.98, 3.0, 3.02], "Cu": [2.64, 2.65, 2.8, 2.82]}, "guest_Voronoi_volume_A3": 14.4, "largest_move_of_the_host_A": 0.39, "segregation_energy_eV": -0.17}}, {"form": "in place of Al, 4.0 Å from the plane", "such_places_per_nm2": 1.86, "r²SCAN+rVV10": {"site_without_the_guest": {"neighbours": "4 Cu at a mean 2.57 Å and 11 Al at a mean 3.00 Å", "Voronoi_volume_A3": 15.1}, "guest_off_that_site_A": 0.39, "guest_to_neighbours_A": {"Al": [2.45, 2.63, 2.69, 2.7, 2.75, 2.93, 2.99, 3.0, 3.01], "Cu": [2.64, 2.65, 2.81, 2.81]}, "guest_Voronoi_volume_A3": 14.4, "largest_move_of_the_host_A": 0.4, "segregation_energy_eV": -0.14}}, {"form": "in place of Al, 4.0 Å from the plane", "such_places_per_nm2": 1.86, "r²SCAN+rVV10": {"site_without_the_guest": {"neighbours": "4 Cu at a mean 2.57 Å and 11 Al at a mean 3.00 Å", "Voronoi_volume_A3": 15.1}, "guest_off_that_site_A": 0.37, "guest_to_neighbours_A": {"Al": [2.43, 2.67, 2.71, 2.73, 2.73, 2.9, 2.9, 3.03], "Cu": [2.63, 2.63, 2.82, 2.82]}, "guest_Voronoi_volume_A3": 14.4, "largest_move_of_the_host_A": 0.4, "segregation_energy_eV": -0.14}}, {"form": "in place of Al, 4.0 Å from the plane", "such_places_per_nm2": 0.93, "r²SCAN+rVV10": {"site_without_the_guest": {"neighbours": "4 Cu at a mean 2.56 Å and 11 Al at a mean 3.00 Å", "Voronoi_volume_A3": 15.1}, "guest_off_that_site_A": 0.38, "guest_to_neighbours_A": {"Al": [2.45, 2.63, 2.7, 2.71, 2.74, 2.94, 2.97, 3.0, 3.01], "Cu": [2.64, 2.65, 2.79, 2.82]}, "guest_Voronoi_volume_A3": 14.4, "largest_move_of_the_host_A": 0.39, "segregation_energy_eV": -0.12}}, {"form": "in place of Al, 4.0 Å from the plane (the tightest site)", "such_places_per_nm2": 1.86, "r²SCAN+rVV10": {"site_without_the_guest": {"neighbours": "4 Cu at a mean 2.57 Å and 11 Al at a mean 3.00 Å", "Voronoi_volume_A3": 15.1}, "guest_off_that_site_A": 0.37, "guest_to_neighbours_A": {"Al": [2.43, 2.66, 2.71, 2.73, 2.74, 2.9, 2.91, 3.02], "Cu": [2.63, 2.63, 2.82, 2.83]}, "guest_Voronoi_volume_A3": 14.4, "largest_move_of_the_host_A": 0.43, "segregation_energy_eV": -0.11}}, {"form": "in place of Al, 2.2 Å from the plane", "such_places_per_nm2": 0.93, "r²SCAN+rVV10": {"site_without_the_guest": {"neighbours": "2 Cu at a mean 2.46 Å and 8 Al at a mean 3.00 Å", "Voronoi_volume_A3": 20.2}, "guest_off_that_site_A": 1.01, "guest_to_neighbours_A": {"Al": [2.42, 2.45, 2.45, 2.65, 2.65, 2.76], "Cu": [2.76, 2.76, 3.3, 3.35]}, "guest_Voronoi_volume_A3": 18.2, "largest_move_of_the_host_A": 0.69, "guest_Bader_charge_e": -2.54, "segregation_energy_eV": -0.08}}, {"form": "in place of Al, 2.2 Å from the plane", "such_places_per_nm2": 0.93, "r²SCAN+rVV10": {"site_without_the_guest": {"neighbours": "2 Cu at a mean 2.46 Å and 8 Al at a mean 3.00 Å", "Voronoi_volume_A3": 20.3}, "guest_off_that_site_A": 1.05, "guest_to_neighbours_A": {"Al": [2.42, 2.45, 2.45, 2.64, 2.65, 2.76], "Cu": [2.78, 2.78, 3.28, 3.32]}, "guest_Voronoi_volume_A3": 18.2, "largest_move_of_the_host_A": 0.75, "guest_Bader_charge_e": -2.54, "segregation_energy_eV": -0.06}}, {"form": "in place of Al, 2.2 Å from the plane (the roomiest site)", "such_places_per_nm2": 1.86, "r²SCAN+rVV10": {"site_without_the_guest": {"neighbours": "2 Cu at a mean 2.46 Å and 8 Al at a mean 3.01 Å", "Voronoi_volume_A3": 20.4}, "guest_off_that_site_A": 1.02, "guest_to_neighbours_A": {"Al": [2.42, 2.44, 2.45, 2.65, 2.67, 2.75], "Cu": [2.76, 2.77, 3.31, 3.33]}, "guest_Voronoi_volume_A3": 18.3, "largest_move_of_the_host_A": 0.69, "guest_Bader_charge_e": -2.52, "segregation_energy_eV": -0.01}}], "lowest_form": {"segregation_energy_eV": {"r²SCAN+rVV10": -0.17, "rev-vdW-DF2": -0.24, "RPBE+D4": -0.11}, "agreement": "The methods agree on the sign. In r²SCAN+rVV10, rev-vdW-DF2 and RPBE+D4 the interface binds the guest. They span 0.13 eV, or 54% of the largest."}, "cohesion": {"method": "The cell is parted between its two materials by 13 Å of vacuum, with a dipole correction, and relaxed. The change in the work of separation is the guest's energy on the faces less that in its lowest form at the interface (Rice and Wang's measure), so a positive one strengthens it and a negative one embrittles it. This is ideal brittle parting, with no plasticity, and it matters only as far as the guest gathers there. r²SCAN+rVV10 relaxed 2 of the potential's forms on the faces. The two materials stay joined at the cell's second interface.", "lab_check": "This sort missed its lab check, of the sign of a guest's effect on adhesion. With the guest in the lowest form that counted on either face, r²SCAN (in some cases r²SCAN+rVV10) had the right sign in 12 of 13 cases where it lowers a measured adhesion, and in 6 of 11 where it raises one (3 of 11 before we found values on oxides' faces unsound, and stopped counting them). With the guest kept on the wire's face those were 9 of 13 and 9 of 11. Most of the measurements are loose, and a bare face can be far more reactive than a real one.", "doubts": ["Some of these results are doubtful; see the notes after them."], "with_the_guest_on_the_face_of_the_wire": {"form": "in place of Al, 2.5 Å beneath the outermost plane of the face of CuAl2", "r²SCAN+rVV10": {"site_without_the_guest": {"neighbours": "4 Cu at a mean 2.57 Å and 11 Al at a mean 3.00 Å", "Voronoi_volume_A3": 15.1}, "guest_off_that_site_A": 0.4, "guest_to_neighbours_A": {"Al": [2.45, 2.63, 2.68, 2.7, 2.75, 2.95, 2.97, 2.99, 3.02], "Cu": [2.64, 2.66, 2.79, 2.84]}, "guest_Voronoi_volume_A3": 14.4, "largest_move_of_the_host_A": 0.39, "change_in_work_function_eV": 0.12, "segregation_energy_eV": -0.22}, "change_in_work_of_separation_eV_per_guest": {"r²SCAN+rVV10": -0.06, "rev-vdW-DF2": -0.08, "RPBE+D4": -0.12}, "at_this_coverage": {"r²SCAN+rVV10": {"J_m2": -0.01, "percent_of_the_clean_work": -2.6}}, "agreement": "The methods agree on the sign. In r²SCAN+rVV10, rev-vdW-DF2 and RPBE+D4 it lowers the work of this parting, which may not be the easiest. They span 0.06 eV, or 50% of the largest."}, "with_the_guest_on_the_face_of_the_other_material": "No form there counted, so there's no value, though that parting may be the easier one.", "notes_on_the_results": {"doubts": ["In RPBE+D4, on the faces, the program questioned a state or an energy (dispersion_reference_change)."]}}, "structure": {"about": "The lowest form at the interface, relaxed in r²SCAN+rVV10, in Å, from the guest outwards. The interface is normal to z.", "cell": [[5.99, 5.99, 0.0], [-11.981, 5.99, 0.0], [-0.42, -0.42, 19.72]], "atoms": "Ru 0.00 0.00 0.00; Al -1.73 -1.72 0.27; Al 1.17 1.18 -2.04; Cu 2.31 -0.84 -0.96; Cu -0.85 2.32 -0.95; Al 0.20 -1.68 -2.09; Al -1.69 0.22 -2.09; Al 1.10 1.11 2.26; Cu 2.24 -0.83 1.46; Cu -0.84 2.26 1.46; Al 0.16 -1.63 2.47; Al -1.65 0.18 2.48; Al 1.17 -2.75 0.25; Al -2.76 1.18 0.26; Al 3.10 1.24 0.19; Al 1.22 3.11 0.20; Cu -0.83 -3.80 -0.90; Cu -3.81 -0.82 -0.91; Cu 2.25 -0.76 -3.34; Cu -0.76 2.26 -3.34; Cu -0.82 -3.75 1.57; Cu -3.77 -0.81 1.57; Al 0.21 0.22 -4.51; Al -2.87 -2.86 -2.11; Al 4.30 -1.76 0.24; Al -1.77 4.31 0.25; Al 3.20 -2.83 -2.15; Al 4.27 0.19 -2.14; Al -2.83 3.21 -2.14; Al 0.18 4.28 -2.14; Al 4.19 0.19 2.51; Al -3.01 -3.00 2.41; Al 0.19 4.21 2.51; Al 3.13 -2.83 2.52; Al -2.88 3.11 2.51; Cu -0.77 -3.72 -3.29; Cu -3.73 -0.76 -3.29; Al -1.68 -1.68 -4.47; Al 1.23 -4.72 -2.09; Al -4.73 1.24 -2.09; Al 1.29 -2.79 -4.48; Al -2.80 1.29 -4.48; Al 1.28 -4.65 2.52; Al -4.70 1.26 2.54; Al 3.13 -4.70 0.28; Al 3.19 1.31 -4.48; Al 1.30 3.20 -4.48; Al -4.71 3.14 0.29; Al -5.82 0.16 0.27; C -0.42 -0.35 6.04; Al 6.14 0.19 0.28; C 0.97 -0.75 6.03; C -0.82 1.04 6.03; Cu 2.26 -0.74 -5.72; Cu -0.75 2.26 -5.72; C 1.98 0.25 6.02; C -1.42 -1.35 6.03; C 0.18 2.05 6.02; C 1.57 1.64 6.02; Al -1.72 4.30 -4.50; Al 4.30 -1.72 -4.50; C 1.38 -2.15 6.02; C -2.22 1.45 6.02; C -1.02 -2.74 6.02; C -2.82 -0.95 6.02; Al 6.04 -1.64 2.49; Al 6.18 -1.76 -2.10; C 0.37 -3.15 6.02; C -3.22 0.44 6.02; Cu -0.75 -3.73 -5.69; Cu -3.73 -0.74 -5.69; C 3.37 -0.15 6.01; C -0.23 3.44 6.01; Al 0.22 -1.68 -6.82; Al -1.68 0.22 -6.82; C 2.58 2.65 6.02; Al 1.32 1.32 -6.82; C 2.77 -2.55 6.02; C -2.62 2.84 6.02; Cu -6.76 2.19 -0.90; Al 3.15 -4.71 -4.47; Al -4.71 3.16 -4.47; C 3.77 -1.55 6.02; Cu -6.78 2.20 1.57; C -1.62 3.84 6.02; Al -5.79 0.18 -4.48; C -3.82 -1.95 6.02; C 4.37 0.85 6.01; C 3.97 2.24 6.02; C 0.78 -4.54 6.02; Al 6.16 0.21 -4.48; C -4.61 0.85 6.02; Cu -6.77 2.21 -3.30; Al -2.77 -2.76 -6.83; C 3.18 -3.94 6.03; C -4.02 3.25 6.03; Al 3.17 -2.80 -6.82; Al -2.81 3.17 -6.82; Al -7.64 0.07 2.49; Al -7.76 0.20 -2.10; Al 4.31 0.22 -6.82; Al 0.22 4.32 -6.82; C 2.17 -4.95 6.03; C -5.21 -1.55 6.01; C -5.02 2.24 6.03; C 5.17 -1.95 6.03; C -5.62 -0.15 6.02; C -2.02 5.24 6.02; Cu 8.17 -0.76 -0.89; C 5.77 0.45 6.02; Cu 8.18 -0.77 1.58; Al 1.28 -4.73 -6.82; Al -4.73 1.29 -6.82; Cu 2.29 -0.71 -8.07; Cu -0.72 2.30 -8.07; C 6.17 -0.95 6.03; C 4.57 -4.35 6.03; C 5.57 -3.34 6.03; Cu 8.19 -0.77 -3.29; Cu -0.71 -3.71 -8.08; Cu -3.71 -0.71 -8.08; Cu -6.77 2.21 -5.69; C -7.01 0.25 6.03; Al 6.14 -1.75 -6.81; C 0.58 0.58 9.34; C 0.97 -0.81 9.38; C -0.82 0.98 9.38; C -0.03 -1.82 9.34; C -1.82 -0.02 9.34; C -1.42 -1.41 9.33; C 1.58 1.58 9.33; C 7.56 -1.35 6.03; C 2.38 -1.22 9.40; C -1.22 2.38 9.40; C 2.97 1.18 9.35; C 1.17 2.97 9.35; C 0.39 -3.20 9.35; C -3.21 0.39 9.35; C 3.38 -0.21 9.35; C -0.21 3.39 9.35; C -2.42 -2.41 9.36; Cu 8.19 -0.78 -5.69; C 2.78 -2.61 9.35; C -2.62 2.78 9.35; C 1.78 -3.61 9.33; C -3.62 1.78 9.33; Cu 5.15 -3.83 -8.06; Al -7.74 0.16 -6.81; C -0.62 -4.21 9.41; C -4.22 -0.61 9.41; C -3.81 -2.02 9.39; C 3.97 2.19 9.39; C 8.57 -0.35 6.03; C 4.77 -0.62 9.33; C 4.17 -3.01 9.36; C -3.01 4.17 9.36; C 2.18 -5.00 9.34; C -5.01 2.18 9.34; C 5.17 -2.01 9.33; C -2.01 5.18 9.33; C -5.62 -0.21 9.35; C 5.77 0.38 9.35; C -6.01 1.18 9.37; C 4.57 -4.41 9.41; C 3.56 -5.41 9.35; Cu 8.15 -0.83 -8.06; C -6.61 -1.21 9.33; C 6.56 -2.42 9.35; C 7.16 -0.01 9.37; C 7.57 -1.41 9.41"}, "notes_on_the_results": {"doubts": ["In RPBE+D4, at the interface, the program questioned a state or an energy (dispersion_reference_change)."]}, "run_times": ["r²SCAN+rVV10 stresses of the perfect crystal, for its lattice, in the DFT code (6 atoms): 122 s on 16 vCPUs (AMD EPYC).", "relaxations with the learned potential PET-MAD, which propose the guest's sites, 3 runs (96 to 170 atoms): 62 to 616 s each on 16 vCPUs (AMD EPYC).", "r²SCAN+rVV10 relaxation, 17 runs (96 to 170 atoms): 96 to 4,377 s each on 8 vCPUs (AMD EPYC, AMD EPYC 9755, Intel Xeon, Intel Xeon 6975P-C, Intel Xeon Platinum 8488C).", "r²SCAN+rVV10 single point, with a search for lower electronic states, in the DFT code (96 atoms): 404 s on 8 vCPUs (Intel Xeon).", "r²SCAN+rVV10 single point, with a search for lower electronic states, in the DFT code (96 atoms): 193 s on 16 vCPUs (Intel Xeon).", "rev-vdW-DF2 stresses of the perfect crystal, for its lattice, in the DFT code (6 atoms): 88 s on 16 vCPUs (AMD EPYC).", "rev-vdW-DF2 single point, with a search for lower electronic states, in the DFT code, 2 runs (96 atoms): 154 to 165 s each on 8 vCPUs (AMD EPYC).", "RPBE+D4 stresses of the perfect crystal, for its lattice, in the DFT code (6 atoms): 64 s on 16 vCPUs (AMD EPYC).", "RPBE+D4 single point, with a search for lower electronic states, in the DFT code, 2 runs (96 atoms): 210 to 616 s each on 8 vCPUs (AMD EPYC, Intel Xeon).", "r²SCAN+rVV10 single point, with a search for lower electronic states, in the DFT code, 2 runs (170 atoms): 30 to 40 s each on one H200.", "r²SCAN+rVV10 relaxation, in which at least one calculation stopped for want of memory, 6 runs: 288 to 2,647 s each on 8 vCPUs (AMD EPYC 9755, Intel Xeon, Intel Xeon 6975P-C).", "r²SCAN+rVV10 relaxation, 6 runs (170 atoms): 21 to 74 s each on one H100.", "r²SCAN+rVV10 single point, with a search for lower electronic states, in the DFT code, 10 runs (170 atoms): 28 to 53 s each on one H100.", "rev-vdW-DF2 single point, with a search for lower electronic states, in the DFT code, 2 runs (170 atoms): 26 s each on one H100.", "rev-vdW-DF2 single point, with a search for lower electronic states, in the DFT code, 2 runs (170 atoms): 19 to 22 s each on one H200.", "RPBE+D4 single point, with a search for lower electronic states, in the DFT code, 2 runs (170 atoms): 23 to 25 s each on one H100.", "RPBE+D4 single point, with a search for lower electronic states, in the DFT code, 2 runs (170 atoms): 18 to 20 s each on one H200."]}